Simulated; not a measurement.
{"series": "on bare Rh(111): MCl₅ dissociates at its bond to Cl", "what_changes": "the central atom M", "about": "These values are gathered from the members' own records, and the series may have further members that aren't given here. A pair of members is compared in the methods that have both. The methods disagree on it if two put it in opposite orders, each by more than any stated margin, and it's otherwise too close to tell if one is within that margin. Signs are counted likewise. A percentage is null where the mean size is within the margin. Agreement between methods doesn't show that they're right.", "quantities": [{"quantity": "the barrier from the lowest earlier minimum on the surface to the saddle, in eV", "methods_and_checks": ["Plane-wave PAW DFT on slabs in the DFT code, with no zero-point terms. A learned potential proposed the structures, r²SCAN+rVV10 converged them, and any other method is a single point on those. This sort of step missed our check against measurements. Against 10 barriers from the gas to the dissociation of H₂, CH₄ and NH₃ on elemental metals, derived from experiments, r²SCAN+rVV10 was off by 0.34 eV on average (55% of their mean size), and too low in 9. Of 24 differences over 0.3 eV between those cases, r²SCAN+rVV10 had the right sign in 24, and was off by 0.26 eV (35%) on average. Most of the references are for a rigid face, where ours relaxes. That of H₂ on Ru is on the way in from the gas, where ours is a later saddle. No precursor was checked. RPBE has no dispersion term, so can put a state that dispersion binds, as it does a large adsorbed molecule, far too high. The methods' agreement is therefore also counted without it."], "members": [{"member": "Mo", "note": "Its own record lists a doubt.", "r²SCAN+rVV10": 0.16, "rev-vdW-DF2": 0.15, "RPBE": 0.12}, {"member": "Ta", "note": "Its own record lists a doubt.", "r²SCAN+rVV10": 0.07, "rev-vdW-DF2": 0.06, "RPBE": 0.02}, {"member": "W", "note": "Its own record lists a doubt.", "r²SCAN+rVV10": 0.16, "rev-vdW-DF2": 0.11, "RPBE": 0.06}], "agreement": {"margin": 0.03, "all methods but RPBE": {"on_each_member's_sign": {"agree": 3, "disagree": 0}, "on_each_pair's_order": {"agree": 2, "disagree": 0, "too_close_to_tell": 1}}, "all methods": {"on_each_member's_sign": {"agree": 2, "disagree": 0, "too_close_to_tell": 1}, "on_each_pair's_order": {"agree": 2, "disagree": 0, "too_close_to_tell": 1}}, "rev-vdW-DF2 against r²SCAN+rVV10": {"on_each_member's_sign": {"agree": 3, "disagree": 0}, "on_each_pair's_order": {"agree": 2, "disagree": 0, "too_close_to_tell": 1}, "mean_difference": -0.0233, "mean_absolute_difference_as_percent_of_the_mean_size": 17.9, "mean_absolute_difference_in_changes_between_members_as_percent_of_their_mean_size": 44.4}, "RPBE against r²SCAN+rVV10": {"on_each_member's_sign": {"agree": 2, "disagree": 0, "too_close_to_tell": 1}, "on_each_pair's_order": {"agree": 2, "disagree": 0, "too_close_to_tell": 1}, "mean_difference": -0.0633, "mean_absolute_difference_as_percent_of_the_mean_size": 48.7, "mean_absolute_difference_in_changes_between_members_as_percent_of_their_mean_size": 66.7}}}, {"quantity": "the largest rise on the whole way from the reactants to the products, any desorption included, in eV", "methods_and_checks": ["Plane-wave PAW DFT on slabs in the DFT code, with no zero-point terms. A learned potential proposed the structures, r²SCAN+rVV10 converged them, and any other method is a single point on those. This sort of step missed our check against measurements. Against 10 barriers from the gas to the dissociation of H₂, CH₄ and NH₃ on elemental metals, derived from experiments, r²SCAN+rVV10 was off by 0.34 eV on average (55% of their mean size), and too low in 9. Of 24 differences over 0.3 eV between those cases, r²SCAN+rVV10 had the right sign in 24, and was off by 0.26 eV (35%) on average. Most of the references are for a rigid face, where ours relaxes. That of H₂ on Ru is on the way in from the gas, where ours is a later saddle. No precursor was checked. RPBE has no dispersion term, so can put a state that dispersion binds, as it does a large adsorbed molecule, far too high. The methods' agreement is therefore also counted without it."], "members": [{"member": "Mo", "note": "Its own record lists a doubt.", "r²SCAN+rVV10": 0.16, "rev-vdW-DF2": 0.15, "RPBE": 0.12}, {"member": "Ta", "note": "Its own record lists a doubt.", "r²SCAN+rVV10": 0.07, "rev-vdW-DF2": 0.06, "RPBE": 0.02}, {"member": "W", "note": "Its own record lists a doubt.", "r²SCAN+rVV10": 0.16, "rev-vdW-DF2": 0.11, "RPBE": 0.06}], "agreement": {"margin": 0.03, "all methods but RPBE": {"on_each_member's_sign": {"agree": 3, "disagree": 0}, "on_each_pair's_order": {"agree": 2, "disagree": 0, "too_close_to_tell": 1}}, "all methods": {"on_each_member's_sign": {"agree": 2, "disagree": 0, "too_close_to_tell": 1}, "on_each_pair's_order": {"agree": 2, "disagree": 0, "too_close_to_tell": 1}}, "rev-vdW-DF2 against r²SCAN+rVV10": {"on_each_member's_sign": {"agree": 3, "disagree": 0}, "on_each_pair's_order": {"agree": 2, "disagree": 0, "too_close_to_tell": 1}, "mean_difference": -0.0233, "mean_absolute_difference_as_percent_of_the_mean_size": 17.9, "mean_absolute_difference_in_changes_between_members_as_percent_of_their_mean_size": 44.4}, "RPBE against r²SCAN+rVV10": {"on_each_member's_sign": {"agree": 2, "disagree": 0, "too_close_to_tell": 1}, "on_each_pair's_order": {"agree": 2, "disagree": 0, "too_close_to_tell": 1}, "mean_difference": -0.0633, "mean_absolute_difference_as_percent_of_the_mean_size": 48.7, "mean_absolute_difference_in_changes_between_members_as_percent_of_their_mean_size": 66.7}}}, {"quantity": "the saddle's energy from the gas, in eV", "methods_and_checks": ["Plane-wave PAW DFT on slabs in the DFT code, with no zero-point terms. A learned potential proposed the structures, r²SCAN+rVV10 converged them, and any other method is a single point on those. This sort of step missed our check against measurements. Against 10 barriers from the gas to the dissociation of H₂, CH₄ and NH₃ on elemental metals, derived from experiments, r²SCAN+rVV10 was off by 0.34 eV on average (55% of their mean size), and too low in 9. Of 24 differences over 0.3 eV between those cases, r²SCAN+rVV10 had the right sign in 24, and was off by 0.26 eV (35%) on average. Most of the references are for a rigid face, where ours relaxes. That of H₂ on Ru is on the way in from the gas, where ours is a later saddle. No precursor was checked. RPBE has no dispersion term, so can put a state that dispersion binds, as it does a large adsorbed molecule, far too high. The methods' agreement is therefore also counted without it."], "members": [{"member": "Mo", "note": "Its own record lists a doubt.", "r²SCAN+rVV10": -4.93, "rev-vdW-DF2": -4.17, "RPBE": -1.95}, {"member": "Ta", "note": "Its own record lists a doubt.", "r²SCAN+rVV10": -3.47, "rev-vdW-DF2": -2.85, "RPBE": -0.63}, {"member": "W", "note": "Its own record lists a doubt.", "r²SCAN+rVV10": -4.42, "rev-vdW-DF2": -3.82, "RPBE": -1.56}], "agreement": {"margin": 0.03, "all methods but RPBE": {"on_each_member's_sign": {"agree": 3, "disagree": 0}, "on_each_pair's_order": {"agree": 3, "disagree": 0}}, "all methods": {"on_each_member's_sign": {"agree": 3, "disagree": 0}, "on_each_pair's_order": {"agree": 3, "disagree": 0}}, "rev-vdW-DF2 against r²SCAN+rVV10": {"on_each_member's_sign": {"agree": 3, "disagree": 0}, "on_each_pair's_order": {"agree": 3, "disagree": 0}, "mean_difference": 0.66, "mean_absolute_difference_as_percent_of_the_mean_size": 15.4, "mean_absolute_difference_in_changes_between_members_as_percent_of_their_mean_size": 11.0}, "RPBE against r²SCAN+rVV10": {"on_each_member's_sign": {"agree": 3, "disagree": 0}, "on_each_pair's_order": {"agree": 3, "disagree": 0}, "mean_difference": 2.89, "mean_absolute_difference_as_percent_of_the_mean_size": 67.7, "mean_absolute_difference_in_changes_between_members_as_percent_of_their_mean_size": 9.6}}}, {"quantity": "the adsorption energy, in eV", "methods_and_checks": ["Plane-wave PAW DFT on slabs in the DFT code, with no zero-point terms. A learned potential proposed the structures, r²SCAN+rVV10 converged them, and any other method is a single point on those. This sort of step missed our check against measurements. Against 10 barriers from the gas to the dissociation of H₂, CH₄ and NH₃ on elemental metals, derived from experiments, r²SCAN+rVV10 was off by 0.34 eV on average (55% of their mean size), and too low in 9. Of 24 differences over 0.3 eV between those cases, r²SCAN+rVV10 had the right sign in 24, and was off by 0.26 eV (35%) on average. Most of the references are for a rigid face, where ours relaxes. That of H₂ on Ru is on the way in from the gas, where ours is a later saddle. No precursor was checked. RPBE has no dispersion term, so can put a state that dispersion binds, as it does a large adsorbed molecule, far too high. The methods' agreement is therefore also counted without it."], "members": [{"member": "Mo", "note": "Its own record lists a doubt.", "r²SCAN+rVV10": -5.09, "rev-vdW-DF2": -4.32, "RPBE": -2.07}, {"member": "Ta", "note": "Its own record lists a doubt.", "r²SCAN+rVV10": -3.54, "rev-vdW-DF2": -2.91, "RPBE": -0.65}, {"member": "W", "note": "Its own record lists a doubt.", "r²SCAN+rVV10": -4.58, "rev-vdW-DF2": -3.93, "RPBE": -1.63}], "agreement": {"margin": 0.03, "all methods but RPBE": {"on_each_member's_sign": {"agree": 3, "disagree": 0}, "on_each_pair's_order": {"agree": 3, "disagree": 0}}, "all methods": {"on_each_member's_sign": {"agree": 3, "disagree": 0}, "on_each_pair's_order": {"agree": 3, "disagree": 0}}, "rev-vdW-DF2 against r²SCAN+rVV10": {"on_each_member's_sign": {"agree": 3, "disagree": 0}, "on_each_pair's_order": {"agree": 3, "disagree": 0}, "mean_difference": 0.683, "mean_absolute_difference_as_percent_of_the_mean_size": 15.5, "mean_absolute_difference_in_changes_between_members_as_percent_of_their_mean_size": 9.0}, "RPBE against r²SCAN+rVV10": {"on_each_member's_sign": {"agree": 3, "disagree": 0}, "on_each_pair's_order": {"agree": 3, "disagree": 0}, "mean_difference": 2.95, "mean_absolute_difference_as_percent_of_the_mean_size": 67.1, "mean_absolute_difference_in_changes_between_members_as_percent_of_their_mean_size": 8.4}}}, {"quantity": "the reaction energy, in eV", "methods_and_checks": ["Plane-wave PAW DFT on slabs in the DFT code, with no zero-point terms. A learned potential proposed the structures, r²SCAN+rVV10 converged them, and any other method is a single point on those. This sort of step missed our check against measurements. Against 10 barriers from the gas to the dissociation of H₂, CH₄ and NH₃ on elemental metals, derived from experiments, r²SCAN+rVV10 was off by 0.34 eV on average (55% of their mean size), and too low in 9. Of 24 differences over 0.3 eV between those cases, r²SCAN+rVV10 had the right sign in 24, and was off by 0.26 eV (35%) on average. Most of the references are for a rigid face, where ours relaxes. That of H₂ on Ru is on the way in from the gas, where ours is a later saddle. No precursor was checked. RPBE has no dispersion term, so can put a state that dispersion binds, as it does a large adsorbed molecule, far too high. The methods' agreement is therefore also counted without it."], "members": [{"member": "Mo", "note": "Its own record lists a doubt. In RPBE another of its products lies lower.", "r²SCAN+rVV10": -5.44, "rev-vdW-DF2": -4.58, "RPBE": -2.07}, {"member": "Ta", "note": "Its own record lists a doubt.", "r²SCAN+rVV10": -4.05, "rev-vdW-DF2": -3.35, "RPBE": -1.11}, {"member": "W", "note": "Its own record lists a doubt.", "r²SCAN+rVV10": -4.99, "rev-vdW-DF2": -4.41, "RPBE": -2.07}], "agreement": {"margin": 0.03, "all methods but RPBE": {"on_each_member's_sign": {"agree": 3, "disagree": 0}, "on_each_pair's_order": {"agree": 3, "disagree": 0}}, "all methods": {"on_each_member's_sign": {"agree": 3, "disagree": 0}, "on_each_pair's_order": {"agree": 2, "disagree": 0, "too_close_to_tell": 1}}, "rev-vdW-DF2 against r²SCAN+rVV10": {"on_each_member's_sign": {"agree": 3, "disagree": 0}, "on_each_pair's_order": {"agree": 3, "disagree": 0}, "mean_difference": 0.713, "mean_absolute_difference_as_percent_of_the_mean_size": 14.8, "mean_absolute_difference_in_changes_between_members_as_percent_of_their_mean_size": 20.1}, "RPBE against r²SCAN+rVV10": {"on_each_member's_sign": {"agree": 3, "disagree": 0}, "on_each_pair's_order": {"agree": 2, "disagree": 0, "too_close_to_tell": 1}, "mean_difference": 3.08, "mean_absolute_difference_as_percent_of_the_mean_size": 63.7, "mean_absolute_difference_in_changes_between_members_as_percent_of_their_mean_size": 32.4}}}]}